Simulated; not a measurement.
{"series": "A free film of HfO2 with faces that come from the fluorite cube's {111}, 5 layers of cations thick, at its crystal's own lattice, with 3 × (H2O taken up) on each face of the cell", "what_changes": "the phase and its face", "about": "These values are gathered from the members' own records, and the series may have further members that aren't given here. A pair of members is compared in the methods that have both. The methods disagree on it if two put it in opposite orders, each by more than any stated margin, and it's otherwise too close to tell if one is within that margin. Signs are counted likewise. A percentage is null where the mean size is within the margin. Agreement between methods doesn't show that they're right.", "quantities": [{"quantity": "the mean surface energy of its two faces, against free H2O at 0 K, in J/m²", "methods_and_checks": ["Single points, in VASP unless another code is named, on r²SCAN+rVV10 structures that the learned potential PET-MAD searched, at 0 K with static nuclei. One-shot HSE06 is HSE06's energy and levels on r²SCAN+rVV10's orbitals, without self-consistency. r²SCAN+rVV10's adsorption energies of water, with no vibrations, against 10 heats measured on oxides' powders: 39% off on average (our mark is 25%), and 10 are too large in size; the changes between them are 59% off (mark 50%), and 26 of 33 go the right way. This missed our marks. r²SCAN+rVV10's adsorption energies of water and ammonia, with no vibrations, against 6 from thermal desorption off single faces of TiO2 and MgO: 24% off on average (our mark is 25%), and 5 are too large in size; the changes between them are 40% off (mark 50%), and 6 of 6 go the right way. This met our marks. r²SCAN+rVV10's surface energies with water, against 7 measured on powders: 62% off on average (our mark is 25%), and 0 are too large in size; the changes between them are 92% off (mark 50%), and 13 of 17 go the right way. This missed our marks. A search with twice the effort, from another seed, found a lower form, by over 0.02 J/m², in 3 of 34 films with an ending or moved ions that keep their phase. The largest gain was 0.09 J/m², or 8% of their mean surface energy. The records give the forms so found, but a film with no such start may have missed as much."], "members": [{"member": "monoclinic (P2₁/c), (-111)", "r²SCAN+rVV10": -0.069, "r²SCAN": -0.142, "PBEsol": -0.202, "LDA": -0.402, "one-shot HSE06": -0.066}, {"member": "monoclinic (P2₁/c), (111)", "r²SCAN+rVV10": 0.127, "r²SCAN": 0.038, "PBEsol": -0.028, "LDA": -0.211, "one-shot HSE06": 0.095}, {"member": "polar orthorhombic (Pca2₁), (111)", "note": "Its faces have over 11 μC/cm² of uncancelled charge."}, {"member": "tetragonal (P4₂/nmc), (101)", "note": "A film that we count as having left this phase is 0.09 J/m² lower in r²SCAN+rVV10. The bare film that its change counts from is only metastable, 0.09 J/m² over one that has left the phase, in r²SCAN+rVV10.", "r²SCAN+rVV10": 0.032, "r²SCAN": -0.084, "PBEsol": -0.085, "LDA": -0.22, "one-shot HSE06": -0.026}], "agreement": {"margin": 0.02, "all methods": {"on_each_member's_sign": {"agree": 1, "disagree": 2}, "on_each_pair's_order": {"agree": 2, "disagree": 0, "too_close_to_tell": 1}}, "r²SCAN against r²SCAN+rVV10": {"on_each_member's_sign": {"agree": 2, "disagree": 1}, "on_each_pair's_order": {"agree": 3, "disagree": 0}, "mean_difference": -0.0927, "mean_absolute_difference_as_percent_of_the_mean_size": 121.9, "mean_absolute_difference_in_changes_between_members_as_percent_of_their_mean_size": 21.9}, "PBEsol against r²SCAN+rVV10": {"on_each_member's_sign": {"agree": 1, "disagree": 2}, "on_each_pair's_order": {"agree": 3, "disagree": 0}, "mean_difference": -0.135, "mean_absolute_difference_as_percent_of_the_mean_size": 177.6, "mean_absolute_difference_in_changes_between_members_as_percent_of_their_mean_size": 19.4}, "LDA against r²SCAN+rVV10": {"on_each_member's_sign": {"agree": 1, "disagree": 2}, "on_each_pair's_order": {"agree": 2, "disagree": 0, "too_close_to_tell": 1}, "mean_difference": -0.308, "mean_absolute_difference_as_percent_of_the_mean_size": 404.8, "mean_absolute_difference_in_changes_between_members_as_percent_of_their_mean_size": 43.9}, "one-shot HSE06 against r²SCAN+rVV10": {"on_each_member's_sign": {"agree": 2, "disagree": 1}, "on_each_pair's_order": {"agree": 3, "disagree": 0}, "mean_difference": -0.029, "mean_absolute_difference_as_percent_of_the_mean_size": 40.8, "mean_absolute_difference_in_changes_between_members_as_percent_of_their_mean_size": 31.1}}}, {"quantity": "the film's energy over the compound's usual crystal, against free H2O at 0 K, in meV per cation", "methods_and_checks": ["Single points, in VASP unless another code is named, on r²SCAN+rVV10 structures that the learned potential PET-MAD searched, at 0 K with static nuclei. One-shot HSE06 is HSE06's energy and levels on r²SCAN+rVV10's orbitals, without self-consistency. r²SCAN+rVV10's adsorption energies of water, with no vibrations, against 10 heats measured on oxides' powders: 39% off on average (our mark is 25%), and 10 are too large in size; the changes between them are 59% off (mark 50%), and 26 of 33 go the right way. This missed our marks. r²SCAN+rVV10's adsorption energies of water and ammonia, with no vibrations, against 6 from thermal desorption off single faces of TiO2 and MgO: 24% off on average (our mark is 25%), and 5 are too large in size; the changes between them are 40% off (mark 50%), and 6 of 6 go the right way. This met our marks. r²SCAN+rVV10's surface energies with water, against 7 measured on powders: 62% off on average (our mark is 25%), and 0 are too large in size; the changes between them are 92% off (mark 50%), and 13 of 17 go the right way. This missed our marks. A search with twice the effort, from another seed, found a lower form, by over 0.02 J/m², in 3 of 34 films with an ending or moved ions that keep their phase. The largest gain was 0.09 J/m², or 8% of their mean surface energy. The records give the forms so found, but a film with no such start may have missed as much."], "members": [{"member": "monoclinic (P2₁/c), (-111)", "r²SCAN+rVV10": -18.8, "r²SCAN": -38.6, "PBEsol": -55.0, "LDA": -109.4, "one-shot HSE06": -17.9}, {"member": "monoclinic (P2₁/c), (111)", "r²SCAN+rVV10": 38.4, "r²SCAN": 11.6, "PBEsol": -8.4, "LDA": -63.9, "one-shot HSE06": 28.8}, {"member": "polar orthorhombic (Pca2₁), (111)", "note": "Its faces have over 11 μC/cm² of uncancelled charge.", "r²SCAN+rVV10": 91.4, "r²SCAN": 80.5, "PBEsol": 65.3, "LDA": -1.2, "one-shot HSE06": 105.2}, {"member": "tetragonal (P4₂/nmc), (101)", "note": "A film that we count as having left this phase is 0.09 J/m² lower in r²SCAN+rVV10. The bare film that its change counts from is only metastable, 0.09 J/m² over one that has left the phase, in r²SCAN+rVV10.", "r²SCAN+rVV10": 136.6, "r²SCAN": 124.0, "PBEsol": 111.0, "LDA": 53.3, "one-shot HSE06": 148.3}], "agreement": {"margin": 3.0, "all methods": {"on_each_member's_sign": {"agree": 2, "disagree": 1, "too_close_to_tell": 1}, "on_each_pair's_order": {"agree": 6, "disagree": 0}}, "r²SCAN against r²SCAN+rVV10": {"on_each_member's_sign": {"agree": 4, "disagree": 0}, "on_each_pair's_order": {"agree": 6, "disagree": 0}, "mean_difference": -17.5, "mean_absolute_difference_as_percent_of_the_mean_size": 24.6, "mean_absolute_difference_in_changes_between_members_as_percent_of_their_mean_size": 10.6}, "PBEsol against r²SCAN+rVV10": {"on_each_member's_sign": {"agree": 3, "disagree": 1}, "on_each_pair's_order": {"agree": 6, "disagree": 0}, "mean_difference": -33.7, "mean_absolute_difference_as_percent_of_the_mean_size": 47.2, "mean_absolute_difference_in_changes_between_members_as_percent_of_their_mean_size": 14.2}, "LDA against r²SCAN+rVV10": {"on_each_member's_sign": {"agree": 2, "disagree": 1, "too_close_to_tell": 1}, "on_each_pair's_order": {"agree": 6, "disagree": 0}, "mean_difference": -92.2, "mean_absolute_difference_as_percent_of_the_mean_size": 129.3, "mean_absolute_difference_in_changes_between_members_as_percent_of_their_mean_size": 11.4}, "one-shot HSE06 against r²SCAN+rVV10": {"on_each_member's_sign": {"agree": 4, "disagree": 0}, "on_each_pair's_order": {"agree": 6, "disagree": 0}, "mean_difference": 4.2, "mean_absolute_difference_as_percent_of_the_mean_size": 12.6, "mean_absolute_difference_in_changes_between_members_as_percent_of_their_mean_size": 15.6}}}, {"quantity": "the film's gap, in eV", "methods_and_checks": ["Single points, in VASP unless another code is named, on r²SCAN+rVV10 structures that the learned potential PET-MAD searched, at 0 K with static nuclei. One-shot HSE06 is HSE06's energy and levels on r²SCAN+rVV10's orbitals, without self-consistency. The crystals' ionisation energies in HSE06, one-shot or self-consistent, against 9 from photoemission on oxides and GaN: 7% off on average (our mark is 10%), and 3 are too large in size; the changes between them are 71% off (mark 50%), and 24 of 27 go the right way. This missed our marks. A search with twice the effort, from another seed, found a lower form, by over 0.02 J/m², in 3 of 34 films with an ending or moved ions that keep their phase. The largest gain was 0.09 J/m², or 8% of their mean surface energy. The records give the forms so found, but a film with no such start may have missed as much. With hydrogen on the faces, the levels depend on which of several nearly tied arrangements is lowest. In 33 of our first 94 watered films with several forms, those within 0.1 eV of each other differed by over 0.5 eV in the vacuum's step, and by up to 1.9 eV, or 30% of an ionisation energy. One-shot gaps are wider than self-consistent ones by 10% in TiO2, 32% in CeO2, and within 5% of them in our other compounds that had both."], "members": [{"member": "monoclinic (P2₁/c), (-111)", "r²SCAN+rVV10": 4.66, "one-shot HSE06": 5.8}, {"member": "monoclinic (P2₁/c), (111)", "r²SCAN+rVV10": 4.72, "one-shot HSE06": 5.92}, {"member": "polar orthorhombic (Pca2₁), (111)", "note": "Its faces have over 11 μC/cm² of uncancelled charge.", "r²SCAN+rVV10": 3.77, "one-shot HSE06": 4.76}, {"member": "tetragonal (P4₂/nmc), (101)", "note": "A film that we count as having left this phase is 0.09 J/m² lower in r²SCAN+rVV10. The bare film that its change counts from is only metastable, 0.09 J/m² over one that has left the phase, in r²SCAN+rVV10.", "r²SCAN+rVV10": 5.41, "one-shot HSE06": 6.33}], "agreement": {"margin": 0.05, "one-shot HSE06 against r²SCAN+rVV10": {"on_each_member's_sign": {"agree": 4, "disagree": 0}, "on_each_pair's_order": {"agree": 6, "disagree": 0}, "mean_difference": 1.06, "mean_absolute_difference_as_percent_of_the_mean_size": 22.9, "mean_absolute_difference_in_changes_between_members_as_percent_of_their_mean_size": 19.9}}}, {"quantity": "the crystal's ionisation energy through the film's faces, as their mean, in eV", "methods_and_checks": ["Single points, in VASP unless another code is named, on r²SCAN+rVV10 structures that the learned potential PET-MAD searched, at 0 K with static nuclei. One-shot HSE06 is HSE06's energy and levels on r²SCAN+rVV10's orbitals, without self-consistency. The crystals' ionisation energies in HSE06, one-shot or self-consistent, against 9 from photoemission on oxides and GaN: 7% off on average (our mark is 10%), and 3 are too large in size; the changes between them are 71% off (mark 50%), and 24 of 27 go the right way. This missed our marks. A search with twice the effort, from another seed, found a lower form, by over 0.02 J/m², in 3 of 34 films with an ending or moved ions that keep their phase. The largest gain was 0.09 J/m², or 8% of their mean surface energy. The records give the forms so found, but a film with no such start may have missed as much. With hydrogen on the faces, the levels depend on which of several nearly tied arrangements is lowest. In 33 of our first 94 watered films with several forms, those within 0.1 eV of each other differed by over 0.5 eV in the vacuum's step, and by up to 1.9 eV, or 30% of an ionisation energy. One-shot gaps are wider than self-consistent ones by 10% in TiO2, 32% in CeO2, and within 5% of them in our other compounds that had both."], "members": [{"member": "monoclinic (P2₁/c), (-111)", "r²SCAN+rVV10": 6.08, "one-shot HSE06": 6.82}, {"member": "monoclinic (P2₁/c), (111)", "r²SCAN+rVV10": 6.67, "one-shot HSE06": 7.41}, {"member": "polar orthorhombic (Pca2₁), (111)", "note": "Its faces have over 11 μC/cm² of uncancelled charge."}, {"member": "tetragonal (P4₂/nmc), (101)", "note": "A film that we count as having left this phase is 0.09 J/m² lower in r²SCAN+rVV10. The bare film that its change counts from is only metastable, 0.09 J/m² over one that has left the phase, in r²SCAN+rVV10.", "r²SCAN+rVV10": 6.42, "one-shot HSE06": 7.13}], "agreement": {"margin": 0.05, "one-shot HSE06 against r²SCAN+rVV10": {"on_each_member's_sign": {"agree": 3, "disagree": 0}, "on_each_pair's_order": {"agree": 3, "disagree": 0}, "mean_difference": 0.73, "mean_absolute_difference_as_percent_of_the_mean_size": 11.4, "mean_absolute_difference_in_changes_between_members_as_percent_of_their_mean_size": 5.1}}}, {"quantity": "the energy of the change from the bare film, against free H2O at 0 K, in eV for each (H2O taken up)", "methods_and_checks": ["Single points, in VASP unless another code is named, on r²SCAN+rVV10 structures that the learned potential PET-MAD searched, at 0 K with static nuclei. One-shot HSE06 is HSE06's energy and levels on r²SCAN+rVV10's orbitals, without self-consistency. r²SCAN+rVV10's adsorption energies of water, with no vibrations, against 10 heats measured on oxides' powders: 39% off on average (our mark is 25%), and 10 are too large in size; the changes between them are 59% off (mark 50%), and 26 of 33 go the right way. This missed our marks. r²SCAN+rVV10's adsorption energies of water and ammonia, with no vibrations, against 6 from thermal desorption off single faces of TiO2 and MgO: 24% off on average (our mark is 25%), and 5 are too large in size; the changes between them are 40% off (mark 50%), and 6 of 6 go the right way. This met our marks. r²SCAN+rVV10's surface energies with water, against 7 measured on powders: 62% off on average (our mark is 25%), and 0 are too large in size; the changes between them are 92% off (mark 50%), and 13 of 17 go the right way. This missed our marks. A search with twice the effort, from another seed, found a lower form, by over 0.02 J/m², in 3 of 34 films with an ending or moved ions that keep their phase. The largest gain was 0.09 J/m², or 8% of their mean surface energy. The records give the forms so found, but a film with no such start may have missed as much."], "members": [{"member": "monoclinic (P2₁/c), (-111)", "r²SCAN+rVV10": -1.426, "r²SCAN": -1.273, "PBEsol": -1.251, "LDA": -1.63, "one-shot HSE06": -1.084}, {"member": "monoclinic (P2₁/c), (111)", "r²SCAN+rVV10": -1.621, "r²SCAN": -1.465, "PBEsol": -1.445, "LDA": -1.875, "one-shot HSE06": -1.27}, {"member": "polar orthorhombic (Pca2₁), (111)", "note": "Its faces have over 11 μC/cm² of uncancelled charge.", "r²SCAN+rVV10": -1.492, "r²SCAN": -1.341, "PBEsol": -1.311, "LDA": -1.725, "one-shot HSE06": -1.157}, {"member": "tetragonal (P4₂/nmc), (101)", "note": "A film that we count as having left this phase is 0.09 J/m² lower in r²SCAN+rVV10. The bare film that its change counts from is only metastable, 0.09 J/m² over one that has left the phase, in r²SCAN+rVV10.", "r²SCAN+rVV10": -1.419, "r²SCAN": -1.302, "PBEsol": -1.234, "LDA": -1.578, "one-shot HSE06": -1.142}], "agreement": {"margin": 0.03, "all methods": {"on_each_member's_sign": {"agree": 4, "disagree": 0}, "on_each_pair's_order": {"agree": 4, "disagree": 1, "too_close_to_tell": 1}}, "r²SCAN against r²SCAN+rVV10": {"on_each_member's_sign": {"agree": 4, "disagree": 0}, "on_each_pair's_order": {"agree": 5, "disagree": 0, "too_close_to_tell": 1}, "mean_difference": 0.144, "mean_absolute_difference_as_percent_of_the_mean_size": 9.7, "mean_absolute_difference_in_changes_between_members_as_percent_of_their_mean_size": 17.7}, "PBEsol against r²SCAN+rVV10": {"on_each_member's_sign": {"agree": 4, "disagree": 0}, "on_each_pair's_order": {"agree": 5, "disagree": 0, "too_close_to_tell": 1}, "mean_difference": 0.179, "mean_absolute_difference_as_percent_of_the_mean_size": 12.0, "mean_absolute_difference_in_changes_between_members_as_percent_of_their_mean_size": 5.2}, "LDA against r²SCAN+rVV10": {"on_each_member's_sign": {"agree": 4, "disagree": 0}, "on_each_pair's_order": {"agree": 5, "disagree": 0, "too_close_to_tell": 1}, "mean_difference": -0.213, "mean_absolute_difference_as_percent_of_the_mean_size": 14.3, "mean_absolute_difference_in_changes_between_members_as_percent_of_their_mean_size": 46.7}, "one-shot HSE06 against r²SCAN+rVV10": {"on_each_member's_sign": {"agree": 4, "disagree": 0}, "on_each_pair's_order": {"agree": 4, "disagree": 0, "too_close_to_tell": 2}, "mean_difference": 0.326, "mean_absolute_difference_as_percent_of_the_mean_size": 21.9, "mean_absolute_difference_in_changes_between_members_as_percent_of_their_mean_size": 34.1}}}, {"quantity": "the mean surface stress, in N/m", "methods_and_checks": ["Single points, in VASP unless another code is named, on r²SCAN+rVV10 structures that the learned potential PET-MAD searched, at 0 K with static nuclei. One-shot HSE06 is HSE06's energy and levels on r²SCAN+rVV10's orbitals, without self-consistency. It hasn't been checked against measurements. A search with twice the effort, from another seed, found a lower form, by over 0.02 J/m², in 3 of 34 films with an ending or moved ions that keep their phase. The largest gain was 0.09 J/m², or 8% of their mean surface energy. The records give the forms so found, but a film with no such start may have missed as much."], "members": [{"member": "monoclinic (P2₁/c), (-111)", "r²SCAN+rVV10": 1.15}, {"member": "monoclinic (P2₁/c), (111)", "r²SCAN+rVV10": 0.81}, {"member": "polar orthorhombic (Pca2₁), (111)", "note": "Its faces have over 11 μC/cm² of uncancelled charge."}, {"member": "tetragonal (P4₂/nmc), (101)", "note": "A film that we count as having left this phase is 0.09 J/m² lower in r²SCAN+rVV10. The bare film that its change counts from is only metastable, 0.09 J/m² over one that has left the phase, in r²SCAN+rVV10.", "r²SCAN+rVV10": 1.35}]}]}